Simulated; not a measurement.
{"formula": "In2GaAs3", "space_group": "I-4m2", "property": "surface energy and band edges", "of": {"face": "(1 0 0)", "termination": "In2GaAs3, with In2GaAs3 at 2.09 Å beneath it as cut"}, "method": {"name": "r²SCAN+rVV10 on a slab, with HSE06 for the band edges that are marked so", "program": "dft", "known_error": "In our tests on ten faces, ionisation energies were on average 0.4 eV off in HSE06 and 0.8 in r²SCAN, and up to 1.1 and 1.7 too low (MgO), and seven faces' affinities 0.3 and 0.4 eV off on average, and up to 0.9 and 1.2; the surface energy is untested."}, "notes": ["The cut breaks 5.3 In–As (2.61 to 2.62 Å) and 2.7 Ga–As (2.49 Å) bonds per nm², for the two new faces together.", "The slab is bare and stoichiometric. A learned potential (PET-OMat) chose its cut and starting positions, from which r²SCAN+rVV10 relaxed it, with its middle held. A reconstruction may have been missed."], "caution": "The crystal's structure or ground state is in some doubt; see the notes after the results.", "values": {"surface_energy_J_per_m2": 0.72, "ionisation_energy_eV": 5.05, "electron_affinity_eV": 4.8, "ionisation_energy_hse06_eV": 5.18, "electron_affinity_hse06_eV": 4.6, "gap_at_face_eV": 0.25, "tensile_surface_stress_averaged_over_directions_N_per_m": 0.6, "outer_atoms_move_out_from_slab_middle_A": {"As": {"least": 0.14, "greatest": 0.34}, "In": -0.44, "Ga": -0.51}}, "structure": {"cell": {"a": 4.19, "c": 17.892}, "sites": [["In", "4e", 0, 0, 0.3373], ["Ga", "2a", 0, 0, 0], ["As", "2c", 0, 0.5, 0.25], ["As", "4f", 0, 0.5, 0.5748]], "relaxed_in": "r²SCAN+rVV10", "starting_structure": "a calculated one from the Materials Project", "slab": {"atoms": 48, "thickness_A": 16.8, "surface_cell": {"a": 4.19, "b": 17.89, "gamma": 90.0}}}, "ground_state": {"method": "r²SCAN+rVV10", "program": "dft", "energy_above_hull_meV_per_atom": 21, "magnetic_order": "none"}, "notes_on_the_results": {"notes": ["The remaining notes are on the crystal's structure and ground state.", "In r²SCAN+rVV10, a gap as narrow as this crystal's is often half the real one, or less."]}, "run_times": {"this_property": ["The learned potential PET-OMat, first guess at the structure, which DFT may not use (6 atoms): 8 s on 4 vCPUs (AMD EPYC).", "The learned potential PET-OMat, screening and relaxations of candidate slabs, 4 runs (at most 128 atoms): from 27 s (1 face) to 4.8 min (13 faces) on 16 vCPUs (AMD EPYC), summing to 6.8 min.", "r²SCAN+rVV10 relaxation in a fixed cell, 6 runs (cell with vacuum): from 23 s (24 atoms, 16 k-points, 5 steps) to 96 s (48 atoms, 12 k-points, 5 steps) on 16 vCPUs (AMD EPYC), summing to 5.3 min.", "r²SCAN+rVV10 single point, 10 runs (cell with vacuum): from 21 s (30 atoms, 6 k-points) to 2.7 min (36 atoms, 78 k-points) on 16 vCPUs (AMD EPYC), summing to 11 min.", "r²SCAN+rVV10 single point, 8 runs: from 26 s (12 atoms, 100 k-points) to 1.9 min (6 atoms, 1,248 k-points) on 4 vCPUs (AMD EPYC), summing to 5.5 min.", "r²SCAN+rVV10 single point with band energies, 3 runs (cell with vacuum): from 56 s (36 atoms, 25 k-points, bands at 28 k-points) to 2.7 min (48 atoms, 14 k-points, bands at 21 k-points) on 16 vCPUs (AMD EPYC), summing to 6.4 min.", "r²SCAN+rVV10 single point with band energies (6 atoms, 147 k-points, bands at 1 k-point): 11 s on 4 vCPUs (AMD EPYC).", "HSE06 single point (6 atoms, 147 k-points): 13 s on 16 vCPUs (AMD EPYC).", "HSE06 single point with band energies (6 atoms, 147 k-points, bands at 3 k-points): 47 s on 16 vCPUs (Intel Xeon).", "HSE06 single point, 3 runs (cell with vacuum): from 4.2 min (24 atoms, 9 k-points) to 32 min (30 atoms, 6 k-points) on 16 vCPUs (AMD EPYC), summing to 47 min.", "Together these used 21 vCPU-hours.", "These runs were for 5 cuts of its faces together."]}}